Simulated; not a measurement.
{"formula": "Sc4ZrZn", "space_group": "P4/mmm", "property": "Bader charges", "method": {"name": "r²SCAN, with Bader's analysis of the density", "program": "our DFT code", "known_error": "In our tests on over 100 crystals, our DFT code's and VASP's mean charges of an element differed by 0.01 e in the median, and by about 0.3 e at most, in perchlorates, where our DFT code's match a calculation with all the electrons."}, "notes": ["Sites are numbered by element in the order of the structure's list, and are given only where an element's atoms differ by 0.05 e or more.", "A Bader charge is not an oxidation state: in a salt it's usually smaller, and in an alloy it also counts how the atoms share the space.", "Our own script averages the atoms' charges, and gives any maximum of the density on a bond between two like atoms of a non-metal or metalloid to those atoms.", "Electrons between the atoms, as in an electride, count as an atom's unless the density has a maximum there."], "values": {"mean_charges_e": {"Sc": 0.93, "Zr": -1.58, "Zn": -2.13}, "charges_of_unlike_sites_e": {"Sc1": 0.96, "Sc2": 0.89}, "mean_basin_volumes_Å3": {"Sc": 17.2, "Zr": 37.0, "Zn": 30.3}}, "structure": {"cell": {"a": 3.267, "c": 12.737}, "sites": [["Sc", "2g", 0, 0, 0.3675], ["Sc", "2h", 0.5, 0.5, 0.1727], ["Zr", "1a", 0, 0, 0], ["Zn", "1d", 0.5, 0.5, 0.5]], "relaxed_in": "r²SCAN", "starting_structure": "a calculated one from the Alexandria database"}, "ground_state": {"method": "r²SCAN", "program": "our DFT code", "energy_above_hull_meV_per_atom": 59, "magnetic_order": "none"}, "run_times": {"this_property": ["Our DFT code, r²SCAN single point with Bader charges (6 atoms, 676 k-points): 24 s on 4 vCPUs (AMD EPYC)."]}}